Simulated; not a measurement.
{"what": "Modifying a surface, as before an etch: OH replaced by F, on GaN(10-10), with one OH on each top Ga and one H on each top N", "coverage": "2 exchanges in the cell, which is 2.0 per nm², or 1/3 for each (1×1) cell of the unreconstructed face", "series": "The coverage changes, through 1, 2, 4 and 6 in the cell.", "method": "Plane-wave PAW DFT in our DFT code, with a smooth cutoff centred on 570 eV, a Γ-centred 2×2 mesh, a dipole correction, and Gaussian smearing of 0.02 eV, extrapolated to zero. Slabs and gases were relaxed in r²SCAN+rVV10. RPBE, rev-vdW-DF2 and HSE06 are single points on the r²SCAN+rVV10 structures and lattice, and of those only rev-vdW-DF2 has dispersion. The cell keeps the untreated lattice, so a modified layer can be strained. Energies have no zero-point, thermal or spin–orbit terms, and none is a barrier. Each slab's energy had a search for lower electronic states, spin-polarised ones included (a lighter one in HSE06). Each gas is the lowest of a few shapes, in each functional's own lowest spin, which needn't be the measured ground state.", "starting_surface": "Ga₄₈H₂₄N₄₈O₁₂, over 98.6 Å². The slab was cut from the bulk crystal, with 4 bilayers and the same ending on its back. That and the lowest 2 bilayers are held. The best arrangements from annealing with the learned potential PET-MAD-S were at most 0.01 eV lower in DFT.", "search": "Basin hopping with short anneals, on the learned potentials PET-MAD-XS and PET-MAD-S (1.6), which have no spin, tried 6,309 structures, with the added atoms on the surface, in its bonds and beneath it. The lowest structures with other added elements were also tried here, first on a learned potential. The surface's own atoms could move, but none was added or lost beyond the exchange, which fixes only the net composition. A structure didn't count if a molecule had come off (but for a hydride that hydrogen bonds hold), if two like added atoms had bonded, if one lay among the held atoms, or if it stood over 6 Å above the starting top. DFT calculated 11 of them and relaxed 10, with PET-MAD-S choosing the optimiser's steps. The lowest in this cell needn't be the real surface's form, nor one that it can reach.", "known_errors": "This surface's values haven't been checked against measurements. On elemental metals, r²SCAN+rVV10 overbound 14 measured adatoms by a mean 12% of their bonds (0.41 eV), and RPBE erred by 5%. Against nine measured enthalpies of reactions among main-group gases, the bare electronic energies were off by a mean 2% (0.16 eV) in r²SCAN+rVV10, 8% in RPBE, 5% in rev-vdW-DF2 and 2% in HSE06. Against four of tungsten's fluorides, which also lack spin–orbit coupling, r²SCAN+rVV10 overbound by a mean 7% (0.9 eV). Removal energies haven't been checked against measurements, and aren't etch rates. They can jump by several eV between coverages, with how well the hole heals. Of about 1,600 whose remaining atoms another calculation also reached, a fifth were over 10% lower with the rest in its lowest known form. RPBE's removal energies can be far below the others'. In one test each on Si, TiN and HfO₂, relaxing the slabs in RPBE at its own volume raised them by 1, 5 and 19% (up to 0.65 eV), which closed under a fifth of that difference. A second search, twice as hard and from another seed, ended over 0.05 eV a cell above or below the first in 3 of 78 plain overlayers, and in 33 of 76 rebuilt layers. Those 33 differed by a median 3% of the mean reaction energy (0.04 eV), and four by over 10%. On the same structures and one k-point, VASP differed from our DFT code by a mean 0.7% in both 173 reaction energies (0.01 eV) and 100 removal energies (0.03 eV).", "lowest_structure_in_r²SCAN+rVV10": "The added atoms lie on the surface, and break none of its back bonds.", "reaction_energies_eV (negative is downhill)": [{"reaction": "OH(surface) + HF(g) → F(surface) + H₂O(g)", "mean_from_the_starting_surface": {"r²SCAN+rVV10": -0.27, "RPBE": -0.33, "rev-vdW-DF2": -0.23, "HSE06": -0.29}, "methods_on_its_sign": "they agree", "mean_from_1_to_2_in_the_cell": {"r²SCAN+rVV10": -0.27, "RPBE": -0.34, "rev-vdW-DF2": -0.24, "HSE06": -0.29}}, {"reaction": "OH(surface) + 1/2 F₂(g) → F(surface) + 1/2 O₂(g) + 1/2 H₂(g)", "mean_from_the_starting_surface": {"r²SCAN+rVV10": -0.59, "RPBE": -0.66, "rev-vdW-DF2": -0.52, "HSE06": -0.58}, "methods_on_its_sign": "they agree"}], "the_modified_layer": {"about": "All in r²SCAN+rVV10, as means over each group. For the surface's own atoms, two numbers are the values before and after the modification. Bonds are judged by distance. A back bond joins two of the starting surface's atoms, other than H and terminal groups, and counts as broken once it's 25% longer or another atom has gone into it. ICOHP (more negative for a stronger covalent bond, and not a bond energy) and the bond order ICOBI come from our DFT code's own, still provisional projection, and compare only between bonds of the same elements. Bader's charges are left out where their basins are in doubt. Löwdin's depend on the projection, and show only trends.", "added_atoms": [{"atoms": "2 F, bonded to 1 Ga", "height_over_those_Å": 1.63, "Bader_charge_e": -0.76, "Löwdin_charge_e": -0.52, "F–Ga": {"length_Å": 1.781, "ICOHP_eV": -6.84, "ICOBI": 0.63}}], "lowest_and_highest_added_atom_over_the_starting_top_Å": [-0.57, -0.56], "mean_distance_to_the_nearest_like_added_atom_Å": {"F": 3.34}, "the_surface's_atoms": [{"atoms": "2 Ga, bonded to 1 F of the added atoms", "rise_Å": -0.04, "Bader_charge_e": [1.75, 1.79], "change_of_Löwdin_charge_e": 0.08, "back_bonds_an_atom": {"before": 3.0, "kept": 3.0}, "kept_back_bonds": {"to": "N", "length_Å": [1.946, 1.935], "ICOHP_eV": [-5.52, -5.64], "ICOBI": [0.641, 0.654]}}], "broken_back_bonds_in_the_cell": 0}, "levels_eV": {"about": "The edges are the highest filled and lowest empty levels on the mesh, from the vacuum over the top face. The whole slab's are often states of its untreated back, so the upper half's take only levels with a third or more of their weight above about the starting slab's middle, and can jump by 1 eV or more as a level crosses that share. They are a thin slab's, which may be surface states, and aren't the bulk's ionisation energy or electron affinity.", "edges": {"r²SCAN+rVV10": {"before": {"whole_slab": [-6.52, -3.6], "upper_half": [-6.52, -3.6]}, "after": {"whole_slab": [-6.99, -4.07], "upper_half": [-6.99, -4.07]}}, "HSE06": {"before": {"whole_slab": [-7.1, -3.27], "upper_half": [-7.1, -3.27]}, "after": {"whole_slab": [-7.58, -3.75], "upper_half": [-7.58, -3.75]}}}, "rise_of_the_vacuum_level_over_the_held_atoms'_potential": {"r²SCAN+rVV10": 0.47, "RPBE": 0.45, "rev-vdW-DF2": 0.45, "HSE06": 0.48}}, "other_structures": {"others_that_r²SCAN+rVV10_relaxed_to_within_0.01_to_0.2_eV_a_cell": 4}, "structure": {"about": "Relaxed in r²SCAN+rVV10, in Cartesian Å, and without its 90 deepest atoms.", "cell": [[10.845, 0.0, 0.0], [-4.937, 9.095, 0.0], [0.0, 0.0, 33.0]], "added": ["F 0.61 8.38 14.96", "F 8.52 0.82 14.94"], "others": ["H -1.47 7.28 15.56", "H 6.65 5.77 15.53", "H 3.93 4.28 15.49", "H 1.37 2.82 15.40", "O 5.96 5.32 15.02", "O -2.11 6.82 15.02", "O 3.23 3.83 15.01", "O 0.62 2.34 15.01", "H 1.86 6.55 14.26", "H 4.65 8.09 14.26", "H 7.10 3.54 14.25", "H -0.95 5.06 14.25", "H 4.31 2.02 14.24", "H 1.52 0.54 14.23", "Ga 0.20 3.00 13.39", "Ga 5.77 6.03 13.36", "Ga -2.29 7.55 13.36", "Ga 2.98 4.52 13.35", "Ga 8.23 1.50 13.33", "Ga 0.48 9.07 13.31", "N 4.84 7.75 13.31", "N 7.30 3.20 13.31", "N 2.04 6.24 13.30", "N -0.75 4.71 13.30", "N 1.73 0.17 13.30", "N 4.51 1.68 13.30", "N -0.92 1.72 12.43", "Ga 3.11 7.59 12.43", "Ga 0.00 0.02 12.43", "Ga -2.47 4.56 12.43", "Ga 5.58 3.05 12.42", "Ga 0.32 6.07 12.42", "N 7.12 0.19 12.42", "Ga 2.78 1.54 12.42", "N -3.40 6.26 12.42", "N 4.66 4.75 12.41", "N -0.61 7.77 12.40", "N 1.87 3.24 12.40"]}, "second_code": {"method": "r²SCAN+rVV10 single points on the same structures, in our DFT code and in VASP (600 eV), in eV. Both use one k-point, so they compare the codes and aren't converged values.", "OH(surface) + HF(g) → F(surface) + H₂O(g)": {"our DFT code": -0.27, "VASP": -0.25}}, "run_times": ["r²SCAN+rVV10 relaxation of the starting surface in our DFT code, with other functionals' single points (132 atoms): 1,837 s on 16 vCPUs (Intel Xeon).", "r²SCAN+rVV10 relaxations of a gas in our DFT code, with other functionals' single points, 5 runs (2 to 3 atoms): 29 to 1,851 s each on 8 vCPUs (AMD EPYC).", "relaxations with the treatment undone, on the learned potential PET-MAD-S (1.6): 423 s on 16 vCPUs (AMD EPYC).", "HSE06 single points in our DFT code, from r²SCAN+rVV10's states, 2 runs (130 to 132 atoms): 40 s each on one H100.", "basin hopping on the learned potentials PET-MAD-XS and PET-MAD-S (1.6), 2 runs (130 atoms): 1,076 to 1,782 s each on 16 vCPUs (AMD EPYC).", "r²SCAN+rVV10 relaxations of a coverage's candidates in our DFT code, with other functionals' single points (130 atoms): 1,508 s on 16 vCPUs (AMD EPYC).", "relaxations with a learned potential, and not DFT, 2 runs (130 atoms): 1 s each on one shared H100.", "a look for atoms to remove, on the learned potential PET-MAD-S (1.6): 3 s on 16 vCPUs (Intel Xeon).", "single point with r²SCAN+rVV10 in our DFT code, 2 runs (130 to 132 atoms): 81 to 172 s each on 16 vCPUs (AMD EPYC 9755, Intel Xeon)."]}